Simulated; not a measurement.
{"formula": "SbPOF8", "space_group": "P2_1/c", "property": "Mössbauer parameters", "of": {"nucleus": "121Sb"}, "method": {"name": "r²SCAN+rVV10", "program": "dft", "known_error": "In our tests its isomer shifts missed 16 measured ones by 0.5 mm/s on average, and its quadrupole couplings missed 83 measured ones of various elements, three of them Sb's, by 10% in the median."}, "notes": ["The parameters are for atoms at rest. Velocities are for the γ ray of 37.13 keV. The coupling is eQVzz, for the ground level's tabulated quadrupole moment Q of −543 mb (Stone, IAEA, INDC(NDS)-0833, 2021).", "The isomer shift is against InSb, from the density at the nucleus by a straight line that is fitted to the measured shifts of 16 sites. In our tests that line put InSb itself at +0.47 mm/s, and not at zero. How well it ranks similar crystals hasn't been tested.", "Spin–orbit coupling is left out, which can move the gradients at and beside Sb. In our tests it moved some heavy elements' by next to nothing, and Bi's in Bi₂Se₃ by over half.", "The remaining notes are on the crystal's structure and ground state.", "In a crystal of molecules, the gap in r²SCAN+rVV10 was typically 35 to 45% narrower than by G₀W₀ in our tests."], "caution": "The crystal's structure or ground state is in some doubt; see the notes after the results.", "values": {"sites": {"Sb": {"isomer_shift_mm_per_s": 9.92, "quadrupole_coupling_mm_per_s": -5.28, "Vzz_1e21_V_per_m2": 12.1, "asymmetry": 0.24, "Vzz_axis": "along its bonds to F and O"}}}, "structure": {"cell": {"a": 5.049, "b": 16.835, "c": 7.328, "beta": 96.53}, "sites": [["Sb", "4e", 0.0141, 0.114, 0.2844], ["P", "4e", 0.3998, 0.6328, 0.627], ["O", "4e", 0.1835, 0.6317, 0.4757], ["F", "4e", 0.1109, 0.7158, 0.1617], ["F", "4e", 0.1224, 0.0152, 0.1984], ["F", "4e", 0.1983, 0.1043, 0.5199], ["F", "4e", 0.295, 0.5662, 0.1501], ["F", "4e", 0.3021, 0.161, 0.1836], ["F", "4e", 0.2947, 0.632, 0.8105], ["F", "4e", 0.4108, 0.0639, 0.8739], ["F", "4e", 0.4241, 0.205, 0.8654]], "relaxed_in": "r²SCAN+rVV10", "starting_structure": "a measured one from the Crystallography Open Database"}, "ground_state": {"method": "r²SCAN+rVV10", "program": "dft", "energy_above_hull_meV_per_atom": 0, "magnetic_order": "none"}, "notes_on_the_results": {"notes": ["By Löwdin's projections, Sb's valence shell holds 0.87 s and 1.46 p electrons, of which the p orbital along the axis of Vzz holds 0.50 electrons, and the two across it 0.48 each on average. These counts move charge from anions to cations, so they compare only between sites with like neighbours, and to about 0.03 electron. In our tests an imbalance of under 0.2 electron followed the gradient poorly. In a few test crystals an s electron was worth about −19 mm/s of shift, and a p electron +1.", "The remaining notes are on the crystal's structure and ground state.", "The crystal's relaxation moved far from the starting structure.", "Its volume ends 10% smaller and its cell's a ends 8% shorter than in the measured structure from which it began. The calculation leaves out thermal and zero-point expansion.", "Learned potentials relaxed some other structures of this formula and put them higher, and DFT didn't calculate them, so one may still be lower."]}, "run_times": {"this_property": ["r²SCAN+rVV10 single point with electric field gradients (44 atoms, 72 k-points): 13 s on 16 vCPUs (AMD EPYC).", "r²SCAN+rVV10 single point (44 atoms, 72 k-points): 20 s on 16 vCPUs (AMD EPYC).", "Together these used 8.8 vCPU-minutes."]}}